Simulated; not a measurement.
{"series": "on amorphous Ta₂O₅ with 4.7 OH per nm²: a precursor of Hf binds at O–H and loses NMe₂ as HNMe₂", "what_changes": "the rest of the precursor", "about": "These values are gathered from the members' own records, and the series may have further members that aren't given here. A pair of members is compared in the methods that have both. The methods disagree on it if two put it in opposite orders, each by more than any stated margin, and it's otherwise too close to tell if one is within that margin. Signs are counted likewise. A percentage is null where the mean size is within the margin. Agreement between methods doesn't show that they're right.", "quantities": [{"quantity": "the adsorption energy, in eV"}, {"quantity": "the reaction energy, in eV", "methods_and_checks": ["Plane-wave PAW DFT on slabs in VASP 6.6.1, with no zero-point terms. A learned potential proposed the structures, r²SCAN+rVV10 converged them, and any other method is a single point on those. This sort of step missed our check against measurements. Against 4 measured apparent activation energies, of silanes with silica's OH and of water with Al–CH₃, with zero-point terms added, r²SCAN+rVV10 was off by 0.27 eV on average (31% of their mean size), and too low in 2. On the same structures the error was 0.26 eV (30%) in HSE06-D3(BJ), 0.28 eV (33%) in rev-vdW-DF2, 0.48 eV (56%) in RPBE. Of 5 differences over 0.3 eV between those cases, r²SCAN+rVV10 had the right sign in 3, and was off by 0.45 eV (55%) on average. One reference was measured in supercritical CO₂, and one is our slope through two measured rates. No barrier of a metal precursor, or on a nitride, was checked. As a rough test of energies, one molecule's ligand exchanges in r²SCAN+rVV10 released this share of a whole cycle's measured heat, which includes the film's condensation: 72% for Al₂O₃. These checks, and any counts of repeated searches, are from calculations in our DFT code, another code. On our DFT code's structures for 81 cases, VASP's barriers and energies differed from that code's by a mean 0.016 eV in r²SCAN+rVV10 (1.4% of their mean size), by 0.009 eV or less in HSE06-D3(BJ) and RPBE (under 1%), and by 0.031 eV in rev-vdW-DF2 (3%). In the 38 quickest of 64 cases that were repeated whole, r²SCAN+rVV10's values differed by a median 0.013 eV (1%). But three of those searches ended with another path or site, and had values up to fourfold, or 1.5 eV, apart. RPBE has no dispersion term, so can put a state that dispersion binds, as it does a large adsorbed molecule, far too high. The methods' agreement is therefore also counted without it."], "members": [{"member": "Hf(NMe₂)₄", "note": "Its own record lists a doubt. In RPBE another of its products lies lower. Its largest rise ends at a product far above its lowest. It lies at whichever site of one amorphous patch its own search chose, so a difference from another member can be that of their sites.", "r²SCAN+rVV10": -2.79, "HSE06-D3(BJ)": -2.8, "rev-vdW-DF2": -2.44, "RPBE": -0.45}, {"member": "HfCp(NMe₂)₃", "note": "In RPBE another of its products lies lower. It lies at whichever site of one amorphous patch its own search chose, so a difference from another member can be that of their sites.", "r²SCAN+rVV10": -1.98, "HSE06-D3(BJ)": -2.24, "rev-vdW-DF2": -1.79, "RPBE": -0.41}], "agreement": {"margin": 0.03, "all methods but RPBE": {"on_each_member's_sign": {"agree": 2, "disagree": 0}, "on_each_pair's_order": {"agree": 1, "disagree": 0}}, "all methods": {"on_each_member's_sign": {"agree": 2, "disagree": 0}, "on_each_pair's_order": {"agree": 1, "disagree": 0}}, "HSE06-D3(BJ) against r²SCAN+rVV10": {"on_each_member's_sign": {"agree": 2, "disagree": 0}, "on_each_pair's_order": {"agree": 1, "disagree": 0}, "mean_difference": -0.135, "mean_absolute_difference_as_percent_of_the_mean_size": 5.7, "mean_absolute_difference_in_changes_between_members_as_percent_of_their_mean_size": 30.9}, "rev-vdW-DF2 against r²SCAN+rVV10": {"on_each_member's_sign": {"agree": 2, "disagree": 0}, "on_each_pair's_order": {"agree": 1, "disagree": 0}, "mean_difference": 0.27, "mean_absolute_difference_as_percent_of_the_mean_size": 11.3, "mean_absolute_difference_in_changes_between_members_as_percent_of_their_mean_size": 19.8}, "RPBE against r²SCAN+rVV10": {"on_each_member's_sign": {"agree": 2, "disagree": 0}, "on_each_pair's_order": {"agree": 1, "disagree": 0}, "mean_difference": 1.96, "mean_absolute_difference_as_percent_of_the_mean_size": 82.0, "mean_absolute_difference_in_changes_between_members_as_percent_of_their_mean_size": 95.1}}}]}